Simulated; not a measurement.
{"property": "capture of carriers at a defect's level", "host": "wurtzite AlN", "formula": "AlN", "space_group": "P6_3mc", "defect": "Hf on a site of Al next to Hf on a site of Al", "symbol": "Hf_Al–Hf_Al", "level": "(-1/-2)", "series": ["Capture at the levels of Hf_Al–Hf_Al in wurtzite AlN", "Capture at the (-1/-2) level of Hf_Al in wurtzite AlN, alone and with a neighbouring defect"], "method": "Every value is calculated by DFT, and not measured, in our plane-wave PAW DFT code. Each is under its method's name: the screened hybrid HSE06; DD-r²SCAN, which is r²SCAN with a share of 1/ε∞ = 0.236 of unscreened exact exchange; the middle-range hybrid HISS; or plain r²SCAN, whose gap is too narrow. The cell has 160 sites, on r²SCAN's lattice, with one mean-value k-point and smooth cutoffs centred on 480 eV (HSE06 and HISS) and 510 eV (DD-r²SCAN and r²SCAN). Each charge's start came from a search of many sites, shapes and spins in r²SCAN and HSE06, on an earlier build. HSE06 relaxed those starts. To find two states that a downhill path joins, one charge's structure is then given the other charge and relaxed. Each method relaxed both states at those spins, and followed each along the line through the minima, with closed shells kept unpolarised. Lower electronic states were searched for at both minima's structures, and not at the other points. The points take a looser SCF tolerance than the default, which moved a test's energy by under 0.2 meV. Where the carrier leaves its orbital on the defect, the difference of the two curves is extended as a straight line. Levels have Kumagai and Oba's correction (Phys. Rev. B 89, 195205), and count from that method's own band edges. The ions beyond the cell are added, as a second vibration that a point charge displaces, to the relaxation energies, Huang–Rhys factors, light, barriers and cross-sections. Cross-sections follow Alkauskas, Yan and Van de Walle (Phys. Rev. B 90, 075202), on each method's anharmonic curves. All take HSE06's electron–phonon coupling with the bands within 26 meV of the edge, uncorrected for the cell's charge, and a point charge's Sommerfeld factor at HSE06's harmonic mean mass. That analysis is by our own code. There is no spin–orbit coupling, dispersion term, vibrational entropy or narrowing of the gap by vibrations.", "lab_check": {"result": "This kind missed most of the marks that were set before it was compared with measurements. Only its levels passed. The figures are HSE06's, mostly for Si, Ge and GaN, and no gate oxide or silicon nitride was checked.", "levels": "Passed in HSE06 and DD-r²SCAN, and missed in the other two. 55 of 57 were found, and missed by 0.13 eV on average (10% of the gap), and by up to 0.67. DD-r²SCAN's missed by 0.13, HISS's by 0.18 and r²SCAN's by 0.28. Differences within a host missed by 0.14 eV, which is 90% of their mean size, though those over 0.2 eV had the right sign in 93% of pairs. The only three in oxides (Ga₂O₃ and ZnO) were all about 0.4 eV too shallow (34 to 71% of their depth). HSE06's gaps of GaN and AlN are 8% too narrow, and the other hybrids' 5 to 16% too wide. Oxides' gaps may be further off.", "relaxation_energies": "Missed. 20 were too large by 0.17 eV on average (53% of the measured mean), as an offset and not a factor, and the other hybrids' were larger still. In GaN about 0.07 eV of that comes from how the measured ones are defined. Changes within a host were good to 28%, and those over 0.1 eV had the right sign in 96% of pairs. Ten phonon energies were 37% too low, largely as they leave out the ions beyond the cell.", "light": "Missed. All 16 energies were too low, by 0.45 eV on average (17%; DD-r²SCAN's missed by 12% and HISS's by 11%) and by up to 1.3 in ZnO, though changes over 0.2 eV within a host all had the right sign. Ten widths in GaN were within 11% on average, but their order was unreliable.", "cross_sections": "Missed badly. 30 of 44 got a value. The 16 that release under three times their relaxation energy were off by a median factor of 10, and by up to 10⁵. The other 14 were off by a median factor of about 6,000, and by up to 10¹⁰ or more, nearly all too low, as were all 7 at attractive centres.", "barriers": "Missed. The cross-sections' own had a value for only 11, which missed by 0.02 eV on average, or as much as their size. Of the 16 classical barriers on the curves, 8 were under 0.1 eV, and the rest were 0.12 to 2.3 eV. So a high barrier or a small cross-section here doesn't show that the real capture is slow."}, "known_error": "A random sample, of 69 levels of 25 defects, was repeated in HSE06 in a cell about twice as large, at one k-point. In gaps over 2 eV the levels moved by 0.3% of the gap on average, the relaxation energies by 1.5% of their mean and the barriers by 5% of theirs. In narrower gaps those were 1.3%, 7% and 27%, the last mostly in a few cases. Cross-sections typically moved under twofold, but at worst by over 10⁵ (in Ge). By the later, fuller set of those repeats, about one in nine distances between the minima, and one in seven Huang–Rhys factors, moved by 10% or more. Searching 26 crossings in all coordinates changed their barriers by about 20% of their mean, and lowered 5 by over 0.1 eV. In a small cell, VASP's HSE06 repeated 172 sums of the two relaxation energies to 0.3% of their mean in the wider gaps, and to 0.5% in the narrower. In one more it ended in another electronic state, and was 55% higher. A barrier that rests on an extended curve is rough. Searching 61 defects again, with three times the random moves, found a lower state at 7 of their 183 stable charges (4%).", "definitions": "Q is the mass-weighted distance along the straight line from the higher charge's minimum (x = 0) to the lower's (x = 1). A charge's relaxation energy is its energy at the other's structure above its own minimum. Its phonon energy is from the cell's curvature along Q about that minimum, and its Huang–Rhys factor counts the phonons in its relaxation. A barrier on the curves is the least classical energy at which the two states meet, with the carrier at its band's edge. Tunnelling or a crossing off the line can make a real activation energy far lower, and a repulsive centre's field adds to it. Marcus's is (released − λ)²/4λ, for the mean relaxation energy λ, where the two are within twofold. A capture is inverted if it releases more than the final charge's relaxation energy. Light's energies are vertical ones, between the level and that band's edge. They're given where they lie in the gap and both charges keep the carrier on the defect, and don't show that it glows. A width is at half height, for a Gaussian. It takes one vibration along the line for all those in the cell, and so is narrower than they would give wherever soft and stiff ones both take part. A cross-section is for direct capture by many phonons alone, into one final structure, and is the coefficient over √(3kT/m), with the density-of-states mass. It leaves out capture through excited or hydrogen-like states, other vibrations, Auger capture and light, so a real one can be far larger. The carrier is taken to be in its band, though many oxides trap holes by themselves. A host's atom between the sites, with an empty site beside it, has sometimes just swung aside by about 1 Å, with its bonds whole. A small v is a vacancy.", "notes_with_values_in_HSE06_unless_they_name_another_method": ["Some of these results are doubtful; see the notes after them."], "band_gap_eV": {"HSE06": 5.59, "DD-r²SCAN": 6.65, "HISS": 6.62, "r²SCAN": 4.91}, "level_above_valence_band_eV": {"HSE06": 5.56, "DD-r²SCAN": 6.18, "HISS": 6.17, "r²SCAN": 5.04}, "distance_between_the_minima_u½Å": {"HSE06": 1.45, "DD-r²SCAN": 1.44, "HISS": 2.01, "r²SCAN": 1.44}, "longest_move_of_an_atom_Å": {"HSE06": 0.1, "DD-r²SCAN": 0.1, "HISS": 0.09, "r²SCAN": 0.11}, "part_of_each_relaxation_energy_from_ions_beyond_the_cell_eV": 0.2, "states": [{"charge": -1, "net_spin_μB": 1, "structure_in_HSE06": "One Hf lies on a 4-fold site of Al, with 5 N at 2.05 to 2.88 Å. One Hf lies on a 4-fold site of Al, with 5 N at 2.05 to 2.88 Å. Those two atoms are 2.84 Å apart.", "relaxation_energy_eV": {"HSE06": 0.63, "DD-r²SCAN": 0.66, "HISS": 0.69, "r²SCAN": 0.62}, "phonon_energy_meV": {"HSE06": 41, "DD-r²SCAN": 43, "HISS": 31, "r²SCAN": 41}, "Huang_Rhys_factor": {"HSE06": 12.0, "DD-r²SCAN": 12.0, "HISS": 17.0, "r²SCAN": 12.0}}, {"charge": -2, "net_spin_μB": 0, "structure_in_HSE06": "One Hf lies 0.31 Å from a 4-fold site of Al, with 5 N at 2.04 to 2.86 Å. One Hf lies 0.31 Å from a 4-fold site of Al, with 5 N at 2.04 to 2.87 Å. Those two atoms are 2.78 Å apart.", "relaxation_energy_eV": {"HSE06": 0.59, "DD-r²SCAN": 0.62, "HISS": 0.67, "r²SCAN": 0.58}, "phonon_energy_meV": {"HSE06": 40, "DD-r²SCAN": 42, "HISS": 33, "r²SCAN": 40}, "Huang_Rhys_factor": {"HSE06": 11.0, "DD-r²SCAN": 12.0, "HISS": 16.0, "r²SCAN": 11.0}}], "electron_capture": {"reaction": "Hf_Al–Hf_Al(-1) + e⁻ → Hf_Al–Hf_Al(-2)", "centre": "repulsive", "energy_released_eV": {"HSE06": 0.03, "DD-r²SCAN": 0.46, "HISS": 0.44, "r²SCAN": -0.13}, "barrier_on_the_curves_eV": {"DD-r²SCAN": 0.01, "HISS": 0.02}, "Marcus's_barrier_eV": {"HSE06": 0.14, "DD-r²SCAN": 0.01, "HISS": 0.02, "r²SCAN": 0.22}, "absorbed_light_that_frees_the_carrier_eV": {"HSE06": 0.66, "DD-r²SCAN": 1.12, "HISS": 1.13, "r²SCAN": 0.49}, "doubts_on_the_cross_section": "With the coupling at Hf_Al–Hf_Al(-1) instead, HSE06 gives 4.8e-18 cm².", "direct_multiphonon_cross_section_at_300_K_cm²": {"HSE06": 6.7e-20, "DD-r²SCAN": 9.9e-18, "HISS": 1.3e-17, "r²SCAN": 1.1e-21}, "its_range_among_the_hybrids_in_decades": 2.3, "in_HSE06": {"coupling_eV_per_u½Å": 0.025, "coupling_taken_at": "Hf_Al–Hf_Al(-2)", "Sommerfeld_factor_at_300_K": 0.0077, "coefficient_at_300_K_cm³_per_s": 1.4e-12, "cross_section_cm²": {"150 K": 2.5e-21, "450 K": 3.4e-19}, "its_activation_energy_near_300_K_eV": 0.11}}, "hole_capture": {"reaction": "Hf_Al–Hf_Al(-2) + h⁺ → Hf_Al–Hf_Al(-1)", "centre": "attractive", "energy_released_eV": {"HSE06": 5.56, "DD-r²SCAN": 6.18, "HISS": 6.17, "r²SCAN": 5.04}, "barrier_rests_on_an_extended_curve_in": "HSE06, DD-r²SCAN, HISS and r²SCAN", "barrier_on_the_curves_eV": {"HSE06": "over 2.5", "DD-r²SCAN": "over 2.5", "HISS": "over 2.5", "r²SCAN": "over 2.5"}, "Marcus's_barrier_eV": {"HSE06": "over 2.5", "DD-r²SCAN": "over 2.5", "HISS": "over 2.5", "r²SCAN": "over 2.5"}, "emitted_light_eV": {"HSE06": 4.94, "DD-r²SCAN": 5.53, "HISS": 5.49, "r²SCAN": 4.42}, "its_width_at_0_K_eV": {"HSE06": 0.47, "DD-r²SCAN": 0.49, "HISS": 0.46, "r²SCAN": 0.47}, "doubts_on_the_cross_section": "In HSE06 the capture releases over three times its relaxation energy, where one vibration gives far too little, and other routes usually take over. An attractive centre often captures much faster through its hydrogen-like states.", "direct_multiphonon_cross_section_at_300_K_cm²": {"HSE06": "under 1e-24", "DD-r²SCAN": "under 1e-24", "HISS": "under 1e-24", "r²SCAN": "under 1e-24"}, "in_HSE06": {"coupling_eV_per_u½Å": 0.015, "coupling_taken_at": "Hf_Al–Hf_Al(-1)", "Sommerfeld_factor_at_300_K": 32.0}}, "agreement_between_methods": {"the_level_lies": {"in the gap's upper half": "HSE06, DD-r²SCAN and HISS", "outside the gap": "r²SCAN"}, "the_lower_barrier_on_the_curves_is": {"the electron's": "HSE06, DD-r²SCAN, HISS and r²SCAN"}, "the_electron's_capture_is": {"not inverted": "HSE06, DD-r²SCAN, HISS and r²SCAN"}, "the_hole's_capture_is": {"inverted": "HSE06, DD-r²SCAN, HISS and r²SCAN"}, "range_of_λ_among_the_hybrids_as_percent_of_its_mean": 12}, "atoms_in_HSE06": {"orbital_that_takes_the_carrier": "By Löwdin's projections at x = 0.5 and one k-point, which can make like atoms differ, it has 31% on Hf1 (mostly d), 31% on Hf2 (mostly d) and 8% on Al1 (mostly p), and 2% on the half of the atoms that is furthest from the defect.", "bonds_and_near_distances_that_change_most_Å_from_-1_to_-2": ["N5–Hf1 2.147 → 2.208", "N4–Hf2 2.146 → 2.207", "Al1–N9 1.928 → 1.988", "N7–Hf1 2.182 → 2.241", "N6–Hf2 2.181 → 2.237", "Al2–N10 1.905 → 1.940"], "columns": "atom | place at x = 0, in Å from the defect's middle | move to x = 1, in Å | moments at x = 0 and 1, in μB | Bader charges likewise", "nearest_atoms": ["Hf1 | -1.42 0.00 0.00 | 0.03 -0.04 -0.04 | 0.27 0.00 | 1.71 1.47", "Hf2 | 1.42 0.00 0.00 | -0.03 -0.04 -0.04 | 0.27 0.00 | 1.71 1.45", "N1 | 1.70 -1.97 -0.49 | 0.02 -0.02 -0.02 | 0.01 0.00 | -2.37 -2.37", "N2 | -1.70 -1.97 -0.49 | -0.02 -0.02 -0.02 | 0.01 0.00 | -2.37 -2.37", "N3 | 0.00 1.43 -0.54 | 0.00 0.01 -0.03 | 0.02 0.00 | -2.22 -2.24", "N4 | 1.57 0.11 2.14 | 0.03 0.00 0.02 | 0.03 0.00 | -2.36 -2.38", "N5 | -1.57 0.11 2.14 | -0.03 0.00 0.02 | 0.03 0.00 | -2.36 -2.38", "N6 | 3.23 1.11 -0.49 | 0.02 0.02 0.02 | 0.02 0.00 | -2.37 -2.40", "N7 | -3.23 1.12 -0.49 | -0.02 0.03 0.02 | 0.02 0.00 | -2.37 -2.40", "Al1 | 0.00 -2.54 0.12 | 0.00 0.08 0.06 | 0.06 0.00 | 2.44 2.38", "Al2 | 0.00 1.02 2.65 | 0.00 -0.04 -0.05 | 0.03 0.00 | 2.48 2.47", "N8 | 0.00 -2.59 2.07 | 0.00 -0.03 0.06 | 0.03 0.00 | -2.49 -2.51", "N9 | 0.00 -4.39 -0.42 | 0.00 0.03 0.02 | 0.00 0.00 | -2.48 -2.47", "N10 | 0.00 1.04 4.56 | 0.00 0.00 -0.01 | 0.00 0.00 | -2.49 -2.49"]}, "curves_in_HSE06": {"columns": "x | Q in u½Å | the cell's energy in eV above its own minimum, of Hf_Al–Hf_Al(-1) | of Hf_Al–Hf_Al(-2). Brackets mark a point that the curve leaves out, as one charge's electrons are changing their state there or before it, and a dash one that wasn't obtained.", "points": ["-2.55 | -3.70 | 2.582 | (3.865)", "-1.85 | -2.68 | 1.391 | (2.713)", "-1.20 | -1.74 | 0.595 | 1.721", "-0.57 | -0.83 | 0.138 | 0.925", "0.00 | 0.00 | 0.000 | 0.387", "0.25 | 0.36 | 0.026 | 0.221", "0.50 | 0.72 | 0.106 | 0.099", "0.75 | 1.09 | 0.240 | 0.025", "1.00 | 1.45 | 0.426 | 0.000", "1.59 | 2.31 | 1.083 | 0.146", "2.20 | 3.18 | 2.060 | 0.607", "2.80 | 4.07 | (3.361) | 1.405", "3.44 | 4.98 | – | 2.604"]}, "host_crystal": {"primitive_cell_Å": ["3.1071 0.0000 0.0000", "-1.5536 2.6908 0.0000", "0.0000 0.0000 4.9789"], "supercell_matrix": [[-4, 0, 0], [1, -2, 2], [2, 5, 0]], "nearest_image_Å": 12.4, "means_over_directions_in_r²SCAN": {"optical_permittivity": 4.24, "static_permittivity": 8.23, "mean_longitudinal_optical_phonon_meV": 113}, "masses_of_one_band_and_valley_in_HSE06": {"electron": {"density_of_states": 0.3, "harmonic_mean": 0.3}, "hole": {"density_of_states": 1.6, "harmonic_mean": 0.64}}}, "notes_on_the_results": {"notes_with_values_in_HSE06_unless_they_name_another_method": ["In r²SCAN the level lies outside the gap, so one of the two charges would give up its carrier to a band."]}, "run_times": ["HSE06 relaxation and search for lower electronic states in our DFT code, 3 runs (160 atoms): 31 to 35 s each on one H100.", "HSE06 in our DFT code: both charges' relaxations, the points of both curves, and the searches for lower electronic states (160 atoms): 178 s on one H100.", "HSE06 relaxation of the perfect supercell, and band edges in the primitive cell, in our DFT code (160 atoms): 16 s on one H200.", "HSE06 electron–phonon couplings with the band edges in our DFT code (160 atoms): 88 s on one H100.", "DD-r²SCAN in our DFT code: both charges' relaxations, the points of both curves, and the searches for lower electronic states (160 atoms): 309 s on one H100.", "DD-r²SCAN relaxation of the perfect supercell, and band edges in the primitive cell, in our DFT code (160 atoms): 17 s on one H200.", "HISS in our DFT code: both charges' relaxations, the points of both curves, and the searches for lower electronic states (160 atoms): 295 s on one H100.", "HISS relaxation of the perfect supercell, and band edges in the primitive cell, in our DFT code (160 atoms): 34 s on one H200.", "r²SCAN in our DFT code: both charges' relaxations, the points of both curves, and the searches for lower electronic states (160 atoms): 600 s on 32 vCPUs (Intel Xeon 6975P-C).", "r²SCAN relaxation of the perfect supercell, and band edges in the primitive cell, in our DFT code (160 atoms): 12 s on one H200."]}